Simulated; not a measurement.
{"formula": "CrGeON", "space_group": "Pmc2_1", "property": "spontaneous polarisation and its reversal", "method": {"name": "r²SCAN, with a search for a non-polar structure from which the Berry phase could be followed, at 0 K", "program": "The DFT code, with our own scripts for that search", "known_error": "The error of these figures isn't known, since our tests against measurement counted no such run."}, "notes": ["The search went on to far references, which take a large shear, or a shift of over 1.2 Å for some atom or 0.56 Å as a root mean square.", "Of four far references that were found, DFT was given only the two that a learned potential, PET-OMat, chose after relaxing each itself. No value here is the potential's.", "The remaining notes are on the crystal's structure and ground state.", "r²SCAN can choose the wrong magnetic order, or give one to a crystal that really has none."], "caution": "Some of these results are doubtful; see the notes after them.", "structure": {"cell": {"a": 3.061, "b": 6.001, "c": 5.209}, "sites": [["Cr", "2a", 0, 0.1004, 0], ["Ge", "2b", 0.5, 0.3748, 0.4397], ["O", "2a", 0, 0.24, 0.5687], ["N", "2b", 0.5, 0.3511, 0.092]], "relaxed_in": "r²SCAN", "starting_structure": "a calculated one from the Open Quantum Materials Database"}, "values": {"spontaneous_polarisation_μC_per_cm2": null, "switching_barrier_upper_bound_meV_per_atom": null, "polar_well_depth_upper_bound_meV_per_atom": null, "ideal_switching_field_upper_bound_MV_per_cm": null}, "ground_state": {"method": "r²SCAN", "program": "dft", "energy_above_hull_meV_per_atom": 659, "magnetic_order": "antiferromagnetic"}, "notes_on_the_results": {"notes": ["No polarisation or barrier is given. The reference is a non-polar structure halfway to the reversed crystal, but it came out with no gap, or one under 0.15 eV, which in a magnet may be a failing of the calculation. Each atom is taken straight to a nearby place of its kind in the reversed copy, so routes on which a group turns far, and most on which layers slide, aren't tried.", "Relaxed with its symmetry held, the reference has space group Pmma, and came out 61.1 meV per atom above the crystal.", "With its own axes and origin, it has a = 4.22 Å, b = 4.096 Å and c = 5.402 Å, with Cr at 2e (0.25, 0, 0.2157), Ge at 2f (0.25, 0.5, 0.6877), O at 2e (0.25, 0, 0.7727) and N at 2f (0.25, 0.5, 0.3221).", "The calculations for this reference didn't settle, so no depth is given for the polar well.", "A far one, in space group Pmma, lies 254 meV per atom below the crystal. It gives no polarisation, since it came out with no gap, or one under 0.15 eV, which in a magnet may be a failing of the calculation.", "A far one, in space group Pmma, lies 91.6 meV per atom above the crystal. It gives no polarisation, since it came out with no gap, or one under 0.15 eV, which in a magnet may be a failing of the calculation.", "A far reference lies below the crystal, so the crystal is at best metastable.", "The remaining notes are on the crystal's structure and ground state.", "The crystal's relaxation moved far from the starting structure.", "Without a U, the gap in r²SCAN of a compound with moments on an open d shell can be several times too narrow."]}, "run_times": {"this_property": ["r²SCAN relaxation, 6 runs (16 atoms, spin-polarised): from 15 s (504 k-points, 2 steps) to 28 s (240 k-points, 7 steps) on 16 vCPUs (AMD EPYC), summing to 2.2 min.", "r²SCAN single point, 3 runs (16 atoms, spin-polarised): from 9 s (240 k-points) to 13 s (504 k-points) on 16 vCPUs (AMD EPYC), summing to 34 s.", "The learned potential PET-OMat, screening of polarisation-switching paths (16 atoms, 4 paths): 26 s on 4 vCPUs (AMD EPYC).", "r²SCAN single point with band energies, 3 runs (16 atoms, 504 k-points, spin-polarised): from 10 s (bands at 15 k-points) to 52 s (bands at 696 k-points) on 16 vCPUs (AMD EPYC), summing to 89 s.", "Together these used 69 vCPU-minutes."]}}